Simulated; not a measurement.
{"formula": "InGaAs2", "space_group": "I-42d", "property": "Seebeck coefficient against doping and temperature", "of": {"carriers": "holes"}, "method": {"name": "Boltzmann equation at a constant relaxation time, on HSE06's bands with spin–orbit coupling, as our own script fitted them to its levels and r²SCAN's", "program": "The DFT code and BoltzTraP2 26.3.1", "known_error": "In our tests on 16 doped crystals with gaps under 1 eV in r²SCAN, it missed 66 measured coefficients by 20 μV/K in the median, and nine in ten by under 70."}, "notes": ["BoltzTraP2 interpolated the bands from 140 k-points that symmetry leaves distinct, and misses further points near the edges by about 2 meV.", "Each mass is that of one parabolic band with as many holes and the same conductivity or Seebeck coefficient.", "The values without an axis are for grains of all orientations side by side.", "While one sign of carrier conducts, the coefficient depends on how the relaxation time changes with energy, and not on its length. The second set of values has scattering in proportion to the density of states, which in doped crystals missed measurements by more, nearly always falling short, and sometimes had the wrong sign.", "Doping only moves the Fermi level in the static crystal's bands, which is crude at 10²¹ per cm³. Phonon drag and polarons are left out, and whether the crystal can be so doped or so heated isn't calculated."], "caution": "Some of these results are doubtful; see the notes after them.", "values": {"net_doping_per_cm3": [1e+18, 1e+19, 1e+20, 1e+21], "seebeck_coefficient_microvolt_per_K": {"300 K": [436, 244, 95, 38], "600 K": [544, 349, 175, 73], "900 K": [576, 420, 236, 104]}, "seebeck_coefficient_with_scattering_by_density_of_states_microvolt_per_K": {"300 K": [368, 184, 49, 19], "600 K": [465, 274, 105, 36], "900 K": [-202, 316, 154, 53]}, "seebeck_coefficient_by_axis_microvolt_per_K": {"a": {"300 K": [436, 244, 95, 39], "600 K": [544, 349, 175, 74], "900 K": [577, 421, 237, 104]}, "c": {"300 K": [435, 244, 96, 37], "600 K": [544, 349, 174, 71], "900 K": [576, 419, 235, 102]}}, "conductivity_over_relaxation_time_1e18_per_ohm_m_s": {"300 K": [0.067, 0.66, 6.1, 52], "600 K": [0.061, 0.61, 5.8, 52], "900 K": [0.06, 0.57, 5.6, 51]}, "conductivity_over_relaxation_time_by_axis_1e18_per_ohm_m_s": {"a": {"300 K": [0.066, 0.66, 6.0, 52], "600 K": [0.061, 0.6, 5.7, 52], "900 K": [0.059, 0.57, 5.5, 51]}, "c": {"300 K": [0.068, 0.67, 6.2, 52], "600 K": [0.063, 0.62, 5.9, 52], "900 K": [0.061, 0.58, 5.7, 51]}}, "undoped_seebeck_coefficient_microvolt_per_K": {"600 K": -515, "900 K": -331}, "undoped_seebeck_coefficient_with_scattering_by_density_of_states_microvolt_per_K": {"600 K": -651, "900 K": -422}, "undoped_seebeck_coefficient_by_axis_microvolt_per_K": {"a": {"600 K": -517, "900 K": -332}, "c": {"600 K": -512, "900 K": -329}}, "undoped_conductivity_over_relaxation_time_1e18_per_ohm_m_s": {"600 K": 0.0012, "900 K": 0.031}, "undoped_conductivity_over_relaxation_time_by_axis_1e18_per_ohm_m_s": {"a": {"600 K": 0.0012, "900 K": 0.031}, "c": {"600 K": 0.0012, "900 K": 0.031}}, "undoped_carriers_of_each_sign_per_cm3": {"600 K": 2300000000000000.0, "900 K": 6.6e+16}, "fermi_level_below_the_valence_band_top_eV": {"300 K": [-0.06, 0.01, 0.11, 0.39], "600 K": [-0.19, -0.06, 0.09, 0.38], "900 K": [-0.34, -0.16, 0.04, 0.36]}, "conductivity_mass_in_electron_masses": {"300 K": [0.42, 0.43, 0.47, 0.54], "600 K": [0.46, 0.46, 0.49, 0.54], "900 K": [0.49, 0.49, 0.51, 0.55]}, "seebeck_mass_in_electron_masses": {"300 K": [0.64, 0.65, 0.73, 1.3], "600 K": [0.74, 0.75, 0.83, 1.3], "900 K": [0.87, 0.88, 0.94, 1.3]}, "highest_power_factor_over_relaxation_time_1e10_W_per_m_K2_s": {"300 K": 7.6, "600 K": 28, "900 K": 55}, "doping_at_that_power_factor_per_cm3": {"300 K": 1e+21, "600 K": 1e+21, "900 K": 1e+21}, "seebeck_coefficient_at_that_power_factor_microvolt_per_K": {"300 K": 38, "600 K": 73, "900 K": 104}, "with_a_coefficient_of_at_least_100_microvolt_per_K": {"highest_power_factor_over_relaxation_time_1e10_W_per_m_K2_s": {"300 K": 5.5, "600 K": 24}, "doping_at_that_power_factor_per_cm3": {"300 K": 9e+19, "600 K": 4e+20}, "seebeck_coefficient_at_that_power_factor_microvolt_per_K": {"300 K": 100, "600 K": 101}}, "gap_of_these_bands_eV": 0.8}, "structure": {"cell": {"a": 5.875, "c": 11.654}, "sites": [["In", "4a", 0, 0, 0], ["Ga", "4b", 0, 0, 0.5], ["As", "8d", 0.2757, 0.25, 0.125]], "relaxed_in": "r²SCAN+rVV10", "starting_structure": "a calculated one from the Alexandria database"}, "ground_state": {"method": "r²SCAN+rVV10", "program": "dft", "energy_above_hull_meV_per_atom": 8, "magnetic_order": "none"}, "notes_on_the_results": {"notes": ["The bands are r²SCAN's, corrected by a fit to HSE06's own levels at 42 k-points. Near the edges the fit misses a point that is left out of it by about 3 meV, on average.", "The bands have a gap of 0.80 eV, against a gap of 0.43 eV in r²SCAN with spin–orbit coupling. HSE06 was made self-consistent on a thin k-mesh, which can widen a narrow gap by about 0.05 eV.", "Within 0.3 eV of their top, the valence bands have maxima at Γ (one valley, shared by 2 bands).", "The undoped crystal's own electrons and holes change the coefficient by 10 μV/K or more up to 10¹⁸ per cm³ at 900 K, and the second set's often at heavier doping and lower temperature too. Those values hang on the gap, and on giving electrons and holes the same relaxation time.", "The undoped values hang on the gap, and the coefficient above all on the assumption that electrons and holes have the same relaxation time. At 600 and 900 K they hold only for a perfect crystal, since a real one's defects can outnumber so few carriers. At 300 K the gap is too wide for the sums to give them.", "The highest power factor is sought among the dopings of 10¹⁷ to 10²¹ per cm³ that give the coefficient the carriers' own sign, and leave the Fermi level within 0.5 eV of the gap. At 300, 600 and 900 K it is still rising at one of those limits. At 300 and 600 K its coefficient is under 100 μV/K in size, so the carriers' own conduction of heat would leave a poor thermoelectric.", "The remaining notes are on the crystal's structure and ground state.", "Only estimates put some other structures of this formula higher, so one may still be lower. They rest partly on a stored DFT result in the DFT code's r²SCAN, shifted by a fit to the scale of the DFT code's r²SCAN+rVV10, and partly on a structure that a learned potential relaxed, and DFT didn't.", "At its size, the gap in r²SCAN+rVV10 is typically 20 to 40% too narrow, by our tests, and can be under half the real one."]}, "run_times": {"this_property": ["r²SCAN single point, 2 runs (8 atoms): 7 s (75 k-points) and 13 s (200 k-points) on 4 vCPUs (AMD EPYC).", "r²SCAN single point with band energies, 2 runs (8 atoms, 147 k-points): 11 s (bands at 3 k-points) and 21 s (bands at 70 k-points) on 4 vCPUs (AMD EPYC).", "r²SCAN+SOC single point with band energies, 6 runs (8 atoms, 5×5×5 k-mesh): from 11 s (bands at 6 k-points) to 33 s (bands at 72 k-points) on 16 vCPUs (AMD EPYC), summing to 2.0 min.", "Gaussian-process model of a hybrid's correction to the bands, 3 runs: 1 to 2 s each on 4 vCPUs (AMD EPYC), summing to 4 s.", "HSE06+SOC single point with band energies, 2 runs (8 atoms, 16 k-points, light settings): 3.0 min (bands at 16 k-points) and 3.4 min (bands at 21 k-points) on 16 vCPUs (AMD EPYC).", "BoltzTraP2, band interpolation and Boltzmann transport (8 atoms, 10 bands, 140 irreducible k-points): 8 s on 4 vCPUs (AMD EPYC).", "BoltzTraP2, band interpolation and search for valleys (8 atoms, 10 bands, 140 irreducible k-points): 8 s on 4 vCPUs (AMD EPYC).", "Together these used 2.3 vCPU-hours."]}}